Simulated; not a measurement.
{"formula": "AlP", "space_group": "P6_3/mmc", "property": "electric field gradients and quadrupole couplings", "method": {"name": "r²SCAN", "program": "dft", "known_error": "In our tests on 74 crystals, 83 quadrupole couplings of various elements lay typically 10% from the measured ones, and within 25% four times in five, though small ones can be far off."}, "notes": ["The gradients are for atoms at rest. Vzz is the tensor's principal value of largest size. A coupling is the size of eQVzz/h, for the isotope's tabulated quadrupole moment Q (Stone, IAEA, INDC(NDS)-0833, 2021)."], "caution": "Some of these results are doubtful; see the notes after them.", "structure": {"cell": {"a": 3.598, "c": 5.705}, "sites": [["Al", "2a", 0, 0, 0], ["P", "2c", "1/3", "2/3", 0.25]], "relaxed_in": "r²SCAN", "starting_structure": "a calculated one from the Materials Cloud three-dimensional crystals database, as copied in the data set Massive Atomic Diversity"}, "values": {"sites": {"Al": {"Vzz_1e21_V_per_m2": 0.05, "asymmetry": 0.0, "Vzz_axis": "along c", "isotope": "27Al", "quadrupole_coupling_size_MHz": 0.17, "highest_NQR_line_MHz": 0.051}, "P": {"Vzz_1e21_V_per_m2": 0.49, "asymmetry": 0.0}}}, "ground_state": {"method": "r²SCAN", "program": "dft", "energy_above_hull_meV_per_atom": 309, "magnetic_order": "none"}, "notes_on_the_results": {"notes": ["By Löwdin's projections, Al's p orbital along the axis of Vzz holds 0.60 electrons, and the two across it 0.60 each on average. These counts move charge from anions to cations, so they compare only between sites with like neighbours, and to about 0.03 electron. In our tests an imbalance of under 0.2 electron followed the gradient poorly.", "At P, a coarser mesh of k-points may change the gradient by up to a quarter, or by 0.04 × 10²¹ V/m² where it is small.", "The remaining notes are on the crystal's structure and ground state.", "The crystal lies 309 meV per atom above another structure of this formula, a measured one (COD 9008831) in space group F-43m."]}, "run_times": {"this_property": ["r²SCAN single point with electric field gradients (4 atoms, 19,220 k-points): 5 s on 16 vCPUs (AMD EPYC).", "r²SCAN single point with electric field gradients (4 atoms, 7,935 k-points): 7 s on 4 vCPUs (AMD EPYC).", "r²SCAN single point (4 atoms, 4,332 k-points): 6 s on 4 vCPUs (AMD EPYC).", "Together these used 2.2 vCPU-minutes."]}}